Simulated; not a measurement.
{"formula": "Ba2RuN2", "space_group": "I4/mmm", "property": "effective masses", "method": {"name": "r²SCAN without spin–orbit coupling or phonons, as the bare bands' conductivity masses, averaged over each edge's carriers at 300 K", "program": "The DFT code and BoltzTraP2 26.3.1", "known_error": "Our tests don't cover masses that fail their checks, or that are from a gap under 0.1 eV."}, "notes": ["Carrier masses, by BoltzTraP2 on the DFT code's bands in r²SCAN without spin–orbit coupling, whose gap is 0.06 eV. They are averaged over the carriers in all of a band edge's valleys at 300 K, with one relaxation time. Below, k is in the reciprocal axes of the conventional cell. The figures in these notes are only a guide, and aren't given as values."], "caution": "Some of these results are doubtful; see the notes after them.", "structure": {"cell": {"a": 4.165, "c": 13.085}, "sites": [["Ba", "4e", 0, 0, 0.3612], ["Ru", "2a", 0, 0, 0], ["N", "4e", 0, 0, 0.1382]], "relaxed_in": "r²SCAN", "starting_structure": "a calculated one from the Materials Project"}, "values": {"electron_mass_mₑ": null, "hole_mass_mₑ": null}, "ground_state": {"method": "r²SCAN", "program": "dft", "energy_above_hull_meV_per_atom": 82, "magnetic_order": "none"}, "notes_on_the_results": {"notes": ["Electrons, whose edge lies at the zone-boundary point k = (0.5, 0.5, 0): 0.082 mₑ in the ab plane and 3.59 along c, with a harmonic mean of 0.12. Their density-of-states mass, with all bands and valleys, is 0.68 mₑ. At the edge's own wavevector, the next band lies 0.22 eV higher. Among the states within 0.1 eV of the edge, that vertical distance falls to zero.", "Holes, whose edge lies at the zone-boundary point k = (0.5, 0.5, 0.5): 0.051 mₑ in the ab plane and 14.1 along c, with a harmonic mean of 0.076. Their density-of-states mass, with all bands and valleys, is 0.41 mₑ. At the edge's own wavevector, the next band lies 0.71 eV lower. Among the states within 0.1 eV of the edge, that vertical distance falls to about 0.61 eV.", "With a gap under 0.1 eV the masses are unsure, since a slight error in the levels could close it, or change a light mass greatly.", "The remaining notes are on the crystal's structure and ground state.", "In r²SCAN, a gap as narrow as this crystal's is often half the real one, or less."]}, "run_times": {"this_property": ["r²SCAN single point with band energies, 7 runs (5 atoms, 400 k-points): from 5 s (bands at 1 k-point) to 14 s (bands at 250 k-points) on 4 vCPUs, summing to 69 s.", "BoltzTraP2, band interpolation and Boltzmann transport (5 atoms, 3 bands, 526 irreducible k-points): 25 s on 4 vCPUs (AMD EPYC).", "Together these used 6.3 vCPU-minutes."]}}